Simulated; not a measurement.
{"formula": "Lu3Ru2Cu", "space_group": "P4/mmm", "property": "relaxed structure and formation energy", "method": {"name": "r²SCAN", "program": "dft", "known_error": "On alloys and other crystals with few anions or none in our tests, it missed measured formation enthalpies by 0.05 eV per atom and volumes by 1.5% on average. Its competing phases and elements may have used any of our builds. Put on one zero, their energies agreed within 0.13 meV per atom in nine of ten, but about one magnetic run in fifty ended in another state."}, "notes": ["A learned potential took the relaxation's first steps, and DFT finished it. No distortion of lower symmetry was looked for, except any that an order of spins or orbitals brings, so the crystal may be unstable against one.", "The hull is built from a list of measured and predicted phases of these elements, in the same method. Most of those were relaxed by a learned potential and then loosely by DFT, which in a few left the potential's cell as it was.", "In our tests the cohesive energies of 22 transition metals missed by 0.4 eV per atom on average, and a compound carries its elements' errors in proportion.", "The states at the Fermi level are averaged over about 0.1 eV.", "A label such as Lu1 counts that element's sites, in the structure's order.", "The formation energy is relative to hcp Lu (ferromagnetic in r²SCAN, unlike the real metal; the moments lower that metal by about 25 meV per Lu atom), hcp Ru and fcc Cu.", "Our list of phases has no other structure of this formula, so none was compared."], "values": {"formation_energy_eV_per_atom": -0.447, "energy_above_hull_meV_per_atom": 8, "cohesive_energy_eV_per_atom": 5.36, "band_gap_eV": 0.0, "states_at_fermi_level_per_eV_per_atom": 0.53, "unenhanced_sommerfeld_coefficient_mJ_per_K2_per_mol_of_atoms": 1.24, "density_g_per_cm3": 11.81, "volume_Å3_per_atom": 18.53, "magnetic_order": "none", "dimensions_of_bonding": 3, "is_polar": false, "nearest_neighbours_Å": {"Lu–Ru": 2.82, "Lu–Cu": 2.93}, "neighbours": {"Lu1": "8 Ru at 2.91 Å and 6 Lu (2 at 3.24 and 4 at 3.34 Å)", "Lu2": "4 Ru at 2.82 Å, 4 Cu at 2.93 Å and 6 Lu (1 at 3.24, 4 at 3.34 and 1 at 3.46 Å)", "Ru": "8 Lu (4 at 2.82 and 4 at 2.91 Å), 1 Cu at 3.27 Å and 5 Ru (4 at 3.34 and 1 at 3.40 Å)", "Cu": "8 Lu at 2.93 Å, 2 Ru at 3.27 Å and 4 Cu at 3.34 Å"}, "lowest_mixture_of_other_formulas": [{"formula": "Lu4Ru3Cu", "space_group": "P4/mmm", "share_of_atoms": 0.667, "formation_energy_eV_per_atom": -0.468, "structure_is_by_analogy": true}, {"formula": "Lu2RuCu", "space_group": "P4/mmm", "share_of_atoms": 0.333, "formation_energy_eV_per_atom": -0.428, "structure_is_from": "Alexandria"}], "energy_above_that_mixture_meV_per_atom": 8}, "structure": {"cell": {"a": 3.345, "c": 9.935}, "sites": [["Lu", "1a", 0, 0, 0], ["Lu", "2g", 0, 0, 0.3256], ["Ru", "2h", 0.5, 0.5, 0.1712], ["Cu", "1d", 0.5, 0.5, 0.5]], "relaxed_in": "r²SCAN", "before_relaxation": {"source": "a calculated one from the Open Quantum Materials Database", "space_group": "P4/mmm", "cell": {"a": 3.333, "c": 10.162}, "sites": [["Lu", "1a", 0, 0, 0], ["Lu", "2g", 0, 0, 0.3226], ["Ru", "2h", 0.5, 0.5, 0.1694], ["Cu", "1d", 0.5, 0.5, 0.5]]}}, "notes_on_the_results": {"notes": ["The relaxed crystal is itself among the listed phases, one from OQMD.", "No lower state came from starting with parallel or opposed spins."]}, "run_times": {"relaxation_and_ground_state": ["The learned potential PET-MAD, first guess at the structure, which DFT may not use (6 atoms): 11 s on 4 vCPUs (AMD EPYC).", "r²SCAN single point, 11 runs: from 10 s (6 atoms, 100 k-points, spin-polarised) to 50 s (12 atoms, 144 k-points, spin-polarised, light settings) on 4 vCPUs (Intel Xeon), summing to 4.2 min.", "r²SCAN relaxation (6 atoms, 384 k-points, 5 steps): 21 s on 4 vCPUs (Intel Xeon).", "r²SCAN single point with band energies (6 atoms, 392 k-points, bands at 196 k-points): 28 s on 4 vCPUs (Intel Xeon).", "Together these used 21 vCPU-minutes."]}}